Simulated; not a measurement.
{"formula": "YMgSi2", "space_group": "Pnma", "property": "relaxed structure and formation energy", "method": {"name": "r²SCAN", "program": "dft", "known_error": "On alloys and other crystals with few anions or none in our tests, it missed measured formation enthalpies by 0.05 eV per atom and volumes by 1.5% on average. Its competing phases and elements may have used any of our builds. Put on one zero, their energies agreed within 0.13 meV per atom in nine of ten, but about one magnetic run in fifty ended in another state."}, "notes": ["A learned potential took the relaxation's first steps, and DFT finished it. No distortion of lower symmetry was looked for, except any that an order of spins or orbitals brings, so the crystal may be unstable against one.", "The hull is built from a list of measured and predicted phases of these elements, in the same method. Most of those were relaxed by a learned potential and then loosely by DFT, which in a few left the potential's cell as it was.", "In our tests the cohesive energies of 22 transition metals missed by 0.4 eV per atom on average, and a compound carries its elements' errors in proportion.", "The states at the Fermi level are averaged over about 0.1 eV.", "A label such as Si1 counts that element's sites, in the structure's order.", "The formation energy is relative to hcp Y (ferromagnetic in r²SCAN, unlike the real metal; the moments lower that metal by about 40 meV per Y atom), hcp Mg and diamond Si."], "structure": {"cell": {"a": 7.962, "b": 3.751, "c": 10.596}, "sites": [["Y", "4c", 0.1281, 0.25, 0.145], ["Mg", "4c", 0.4969, 0.25, 0.8906], ["Si", "4c", 0.165, 0.25, 0.8188], ["Si", "4c", 0.2508, 0.25, 0.4434]], "relaxed_in": "r²SCAN", "before_relaxation": {"source": "a calculated one from the Alexandria database", "space_group": "Pnma", "cell": {"a": 7.962, "b": 3.759, "c": 10.636}, "sites": [["Y", "4c", 0.1282, 0.25, 0.1457], ["Mg", "4c", 0.4963, 0.25, 0.891], ["Si", "4c", 0.1644, 0.25, 0.8181], ["Si", "4c", 0.2529, 0.25, 0.4443]]}}, "values": {"formation_energy_eV_per_atom": -0.474, "energy_above_hull_meV_per_atom": 80, "cohesive_energy_eV_per_atom": 4.27, "band_gap_eV": 0.0, "states_at_fermi_level_per_eV_per_atom": 0.26, "unenhanced_sommerfeld_coefficient_mJ_per_K2_per_mol_of_atoms": 0.61, "density_g_per_cm3": 3.56, "volume_Å3_per_atom": 19.78, "magnetic_order": "none", "dimensions_of_bonding": 3, "is_polar": false, "nearest_neighbours_Å": {"Si–Si": 2.39, "Mg–Si": 2.59, "Y–Si": 3.0}, "neighbours": {"Y": "9 Si at 3.00 to 3.47 Å and 4 Mg (2 at 3.36 and 2 at 3.55 Å)", "Mg": "5 Si at 2.59 to 2.78 Å, 2 Mg at 2.98 Å and 4 Y (2 at 3.36 and 2 at 3.55 Å)", "Si1": "2 Si at 2.39 Å, 2 Mg at 2.59 and 2.75 Å and 5 Y (2 at 3.02, 2 at 3.10 and 1 at 3.47 Å)", "Si2": "2 Si at 2.39 Å (103° apart), 3 Mg (1 at 2.68 and 2 at 2.78 Å) and 4 Y (2 at 3.00, 1 at 3.15 and 1 at 3.31 Å)"}, "shortest_distances_of_other_pairs_Å": {"Y–Y": 3.75}, "lowest_mixture_of_other_formulas": [{"formula": "Y3Si5", "space_group": "P-62c", "share_of_atoms": 0.545, "formation_energy_eV_per_atom": -0.725, "structure_is_from": "our own calculations"}, {"formula": "Mg2Si", "space_group": "Fm-3m", "share_of_atoms": 0.341, "formation_energy_eV_per_atom": -0.204, "structure_is_from": "the Materials Project"}, {"formula": "Y2MgSi2", "space_group": "P4/mbm", "share_of_atoms": 0.114, "formation_energy_eV_per_atom": -0.786, "structure_is_from": "the Materials Project"}], "energy_above_that_mixture_meV_per_atom": 80}, "notes_on_the_results": {"notes": ["Another structure of this formula, one built by analogy with a form of CeMgSi₂, in space group I4_1/amd, lies 40 meV per atom below the crystal. That structure has a formation energy of −0.514 eV per atom and 19.7 Å³ per atom, and is listed with 16 atoms in its primitive cell. On its own mesh of k-points, that structure's gap is zero in r²SCAN.", "No lower state came from starting with parallel or opposed spins.", "Its electrons could fill whole bands, but these overlap the next by at least 1.19 eV."]}, "run_times": {"relaxation_and_ground_state": ["The learned potential PET-MAD, first guess at the structure, which DFT may not use (16 atoms): 24 s on 4 vCPUs (Intel Xeon).", "r²SCAN single point, 3 runs (16 atoms): from 12 s (120 k-points, light settings) to 30 s (36 k-points, spin-polarised) on 4 vCPUs (Intel Xeon), summing to 61 s.", "r²SCAN single point, 8 runs: from 6 s (16 atoms, 120 k-points, spin-polarised, light settings) to 49 s (32 atoms, 72 k-points, spin-polarised, light settings) on 16 vCPUs, summing to 2.9 min.", "r²SCAN relaxation (16 atoms, 120 k-points, 7 steps): 17 s on 16 vCPUs (Intel Xeon).", "r²SCAN single point with band energies (16 atoms, 144 k-points, bands at 162 k-points): 14 s on 16 vCPUs (Intel Xeon).", "Together these used 60 vCPU-minutes."]}}